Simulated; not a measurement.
{"series": "recombinative desorption, as the site changes (reaction: H* + H* → H₂(g); crystal: Si₀.₇₅Ge₀.₂₅; face: (001)-2×1; cover of the other sites: none)", "what_changes": "the site", "about": "These values are gathered from the members' own records, and the series may have further members that aren't given here. A pair of members is compared in the methods that have both. The methods disagree on it if two put it in opposite orders, each by more than any stated margin, and it's otherwise too close to tell if one is within that margin. Signs are counted likewise. A percentage is null where the mean size is within the margin. Agreement between methods doesn't show that they're right.", "quantities": [{"quantity": "the barrier from the lowest earlier minimum on the surface to the saddle, in eV", "methods_and_checks": ["Plane-wave PAW DFT on slabs in the DFT code, with no zero-point terms. A learned potential proposed the structures, r²SCAN+rVV10 converged them, and any other method is a single point on those. This sort of step missed our check against measurements. Against 6 measured barriers to the desorption of H₂ from Si, Ge and diamond, and of HCl and HBr from Ge, with zero-point terms added and the lowest of our mechanisms for each, r²SCAN+rVV10 was off by 0.33 eV on average (15% of their mean size), and too high in 4. On the same structures the error was 0.34 eV (15%) in HSE06-D3(BJ), 0.43 eV (19%) in rev-vdW-DF2, 0.49 eV (21%) in RPBE. Of 8 differences over 0.3 eV between those cases, r²SCAN+rVV10 had the right sign in 8, and was off by 0.63 eV (39%) on average. Most of the references rest on desorption peaks with an assumed prefactor, and are uncertain by about 15%. The largest misses, on diamond, are each for one mechanism. RPBE has no dispersion term, so can put a state that dispersion binds, as it does a large adsorbed molecule, far too high. The methods' agreement is therefore also counted without it."], "members": [{"member": "at neighbouring atoms of two dimers in one row (Si–H and Si–H)", "r²SCAN+rVV10": 2.01, "HSE06-D3(BJ)": 1.94, "rev-vdW-DF2": 1.79, "RPBE": 1.8}, {"member": "at the two atoms of one dimer (Si–H and Si–H)", "r²SCAN+rVV10": 2.46, "HSE06-D3(BJ)": 2.42, "rev-vdW-DF2": 2.29, "RPBE": 2.3}], "agreement": {"margin": 0.03, "all methods but RPBE": {"on_each_member's_sign": {"agree": 2, "disagree": 0}, "on_each_pair's_order": {"agree": 1, "disagree": 0}}, "all methods": {"on_each_member's_sign": {"agree": 2, "disagree": 0}, "on_each_pair's_order": {"agree": 1, "disagree": 0}}, "HSE06-D3(BJ) against r²SCAN+rVV10": {"on_each_member's_sign": {"agree": 2, "disagree": 0}, "on_each_pair's_order": {"agree": 1, "disagree": 0}, "mean_difference": -0.055, "mean_absolute_difference_as_percent_of_the_mean_size": 2.5, "mean_absolute_difference_in_changes_between_members_as_percent_of_their_mean_size": 6.7}, "rev-vdW-DF2 against r²SCAN+rVV10": {"on_each_member's_sign": {"agree": 2, "disagree": 0}, "on_each_pair's_order": {"agree": 1, "disagree": 0}, "mean_difference": -0.195, "mean_absolute_difference_as_percent_of_the_mean_size": 8.7, "mean_absolute_difference_in_changes_between_members_as_percent_of_their_mean_size": 11.1}, "RPBE against r²SCAN+rVV10": {"on_each_member's_sign": {"agree": 2, "disagree": 0}, "on_each_pair's_order": {"agree": 1, "disagree": 0}, "mean_difference": -0.185, "mean_absolute_difference_as_percent_of_the_mean_size": 8.3, "mean_absolute_difference_in_changes_between_members_as_percent_of_their_mean_size": 11.1}}}, {"quantity": "the largest rise on the whole way from the reactants to the products, any desorption included, in eV", "methods_and_checks": ["Plane-wave PAW DFT on slabs in the DFT code, with no zero-point terms. A learned potential proposed the structures, r²SCAN+rVV10 converged them, and any other method is a single point on those. This sort of step missed our check against measurements. Against 6 measured barriers to the desorption of H₂ from Si, Ge and diamond, and of HCl and HBr from Ge, with zero-point terms added and the lowest of our mechanisms for each, r²SCAN+rVV10 was off by 0.33 eV on average (15% of their mean size), and too high in 4. On the same structures the error was 0.34 eV (15%) in HSE06-D3(BJ), 0.43 eV (19%) in rev-vdW-DF2, 0.49 eV (21%) in RPBE. Of 8 differences over 0.3 eV between those cases, r²SCAN+rVV10 had the right sign in 8, and was off by 0.63 eV (39%) on average. Most of the references rest on desorption peaks with an assumed prefactor, and are uncertain by about 15%. The largest misses, on diamond, are each for one mechanism. RPBE has no dispersion term, so can put a state that dispersion binds, as it does a large adsorbed molecule, far too high. The methods' agreement is therefore also counted without it."], "members": [{"member": "at neighbouring atoms of two dimers in one row (Si–H and Si–H)", "r²SCAN+rVV10": 2.01, "HSE06-D3(BJ)": 1.94, "rev-vdW-DF2": 1.79, "RPBE": 1.8}, {"member": "at the two atoms of one dimer (Si–H and Si–H)", "r²SCAN+rVV10": 2.46, "HSE06-D3(BJ)": 2.42, "rev-vdW-DF2": 2.29, "RPBE": 2.3}], "agreement": {"margin": 0.03, "all methods but RPBE": {"on_each_member's_sign": {"agree": 2, "disagree": 0}, "on_each_pair's_order": {"agree": 1, "disagree": 0}}, "all methods": {"on_each_member's_sign": {"agree": 2, "disagree": 0}, "on_each_pair's_order": {"agree": 1, "disagree": 0}}, "HSE06-D3(BJ) against r²SCAN+rVV10": {"on_each_member's_sign": {"agree": 2, "disagree": 0}, "on_each_pair's_order": {"agree": 1, "disagree": 0}, "mean_difference": -0.055, "mean_absolute_difference_as_percent_of_the_mean_size": 2.5, "mean_absolute_difference_in_changes_between_members_as_percent_of_their_mean_size": 6.7}, "rev-vdW-DF2 against r²SCAN+rVV10": {"on_each_member's_sign": {"agree": 2, "disagree": 0}, "on_each_pair's_order": {"agree": 1, "disagree": 0}, "mean_difference": -0.195, "mean_absolute_difference_as_percent_of_the_mean_size": 8.7, "mean_absolute_difference_in_changes_between_members_as_percent_of_their_mean_size": 11.1}, "RPBE against r²SCAN+rVV10": {"on_each_member's_sign": {"agree": 2, "disagree": 0}, "on_each_pair's_order": {"agree": 1, "disagree": 0}, "mean_difference": -0.185, "mean_absolute_difference_as_percent_of_the_mean_size": 8.3, "mean_absolute_difference_in_changes_between_members_as_percent_of_their_mean_size": 11.1}}}, {"quantity": "the reaction energy, in eV", "methods_and_checks": ["Plane-wave PAW DFT on slabs in the DFT code, with no zero-point terms. A learned potential proposed the structures, r²SCAN+rVV10 converged them, and any other method is a single point on those. This sort of step missed our check against measurements. Against 6 measured barriers to the desorption of H₂ from Si, Ge and diamond, and of HCl and HBr from Ge, with zero-point terms added and the lowest of our mechanisms for each, r²SCAN+rVV10 was off by 0.33 eV on average (15% of their mean size), and too high in 4. On the same structures the error was 0.34 eV (15%) in HSE06-D3(BJ), 0.43 eV (19%) in rev-vdW-DF2, 0.49 eV (21%) in RPBE. Of 8 differences over 0.3 eV between those cases, r²SCAN+rVV10 had the right sign in 8, and was off by 0.63 eV (39%) on average. Most of the references rest on desorption peaks with an assumed prefactor, and are uncertain by about 15%. The largest misses, on diamond, are each for one mechanism. RPBE has no dispersion term, so can put a state that dispersion binds, as it does a large adsorbed molecule, far too high. The methods' agreement is therefore also counted without it."], "members": [{"member": "at neighbouring atoms of two dimers in one row (Si–H and Si–H)", "r²SCAN+rVV10": 1.81, "HSE06-D3(BJ)": 1.71, "rev-vdW-DF2": 1.54, "RPBE": 1.39}, {"member": "at the two atoms of one dimer (Si–H and Si–H)", "r²SCAN+rVV10": 2.04, "HSE06-D3(BJ)": 1.98, "rev-vdW-DF2": 1.75, "RPBE": 1.61}], "agreement": {"margin": 0.03, "all methods but RPBE": {"on_each_member's_sign": {"agree": 2, "disagree": 0}, "on_each_pair's_order": {"agree": 1, "disagree": 0}}, "all methods": {"on_each_member's_sign": {"agree": 2, "disagree": 0}, "on_each_pair's_order": {"agree": 1, "disagree": 0}}, "HSE06-D3(BJ) against r²SCAN+rVV10": {"on_each_member's_sign": {"agree": 2, "disagree": 0}, "on_each_pair's_order": {"agree": 1, "disagree": 0}, "mean_difference": -0.08, "mean_absolute_difference_as_percent_of_the_mean_size": 4.2, "mean_absolute_difference_in_changes_between_members_as_percent_of_their_mean_size": 17.4}, "rev-vdW-DF2 against r²SCAN+rVV10": {"on_each_member's_sign": {"agree": 2, "disagree": 0}, "on_each_pair's_order": {"agree": 1, "disagree": 0}, "mean_difference": -0.28, "mean_absolute_difference_as_percent_of_the_mean_size": 14.5, "mean_absolute_difference_in_changes_between_members_as_percent_of_their_mean_size": 8.7}, "RPBE against r²SCAN+rVV10": {"on_each_member's_sign": {"agree": 2, "disagree": 0}, "on_each_pair's_order": {"agree": 1, "disagree": 0}, "mean_difference": -0.425, "mean_absolute_difference_as_percent_of_the_mean_size": 22.1, "mean_absolute_difference_in_changes_between_members_as_percent_of_their_mean_size": 4.3}}}]}